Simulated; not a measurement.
{"material": "amorphous Ta₀.₇Mg₀.₃O₂.₀₅ on monolayer WSe₂", "family": "amorphous insulators on monolayer channels", "design": {"channel": "WSe2", "host": "Ta", "guest": "Mg", "share": 0.3, "nitrogen": 0}, "what": "one periodic stack of amorphous Ta₀.₇Mg₀.₃O₂.₀₅ and monolayer WSe₂, with two interfaces", "formula": "Mg12Ta28W12H8O86Se24", "method": "A stack is periodic, with one perfect trigonal prismatic sheet of 12 formula units between the two faces of a film of the insulator. The film was melted and quenched alone by the learned potential PET-MAD, with every mass set to 25 u, and four hydrogens on each face, which extra anions balance (two H₂O in an oxide). Restraints kept it within 21 Å, the anions apart, and each hydrogen on an anion near its face. That potential, with D3's dispersion, laid the sheet on the film and set the stack's height. Then r²SCAN+rVV10 relaxed its atoms for up to about eight steps at Γ, and r²SCAN at one other k-point lined up the sheet and the film's middle by the potentials at their atoms. The insulator's edges are medians over 6 cells of the glass alone, which PET-MAD quenched and r²SCAN relaxed. They are from PBE0 with 1/ε∞ of exact exchange, in one snapshot of PET-MAD's zero-point and 300 K vibrations. The sheet is cut from the 2H crystal, as r²SCAN+rVV10 relaxes that. Its edges are the free sheet's in HSE06, each moved as spin–orbit coupling moves r²SCAN's. The code is our DFT code, but for the crystal, the spin–orbit shifts and the glass's ε∞, which are VASP's.", "check_against_measurements": {"summary": "This method failed its check, against 20 barriers for holes by photoemission on MoS₂ and WS₂ of one or more layers. A change of insulator was 1.31 eV off (root mean square), where 0.5 was allowed and predicting no change gives 1.28. The values were 1.0 eV off, and the worst, one each of TiO₂ and ZnO, 2.5 eV. Three changes of channel on silica were 0.95 eV off, against 0.57. Six conduction edges by internal photoemission were from 0.4 eV too low to 1.4 eV too high. These figures are from before hydrogen was tethered to the anions in the melt. The channel's gap, which the barrier for electrons subtracts, is unchecked, as are the density, the permittivity and the bonds.", "properties": {}}, "caveats": ["The barriers rest on the dipoles of the film's faces, which the potential and the assumed amount of hydrogen set, and the standard errors leave that out. The potential feels no long-range field, and nothing keeps a film unpolarised. So a stack's barriers are for the film's middle, between faces whose own can differ by 2 eV. An insulator that is grown on a sheet may meet it quite differently, and its screening of the sheet's gap isn't included.", "A stack has a gap if r²SCAN gives it over 0.3 eV at its one k-point. The others are averaged in, and the mean is unsound if they are the majority.", "By our own rule, a cell is partly crystallised if its cations' strongest Bragg peak is over half a perfect crystal's. Glassy ones have 0.15 to 0.4 of it, and some lie between.", "The hybrid's gaps of these glasses can miss those of real films by about 2 eV either way. Silica's is 9.9 eV against a measured 8.9 (Afanas'ev and Stesmans, 2000).", "The quick quench leaves defects in some films, such as molecules of water, or silicon with under four anions."], "this_stack": {"electron_barrier_ev": 1.013, "hole_barrier_ev": 3.188, "r2scan_gap_at_one_k_point_ev": 2.297}, "mean_of_all_stacks": {"electron_barrier_ev": 0.788, "hole_barrier_ev": 3.415, "percent_with_a_gap": 100.0}, "partly_crystallised": false, "strongest_bragg_peak_of_the_cations": 0.283, "closest_pair_across_without_hydrogen": {"atoms": "Se–O", "angstrom": 3.04}, "hydrogens_on_no_anion": 0, "oxygens_with_two_or_more_hydrogens": 2, "quench_ps": 15.3, "structure_from_learned_potential": {"lattice_angstrom": [[11.424, 0.0, 0.0], [-5.712, 9.894, 0.0], [0.0, 0.0, 26.925]], "sites_fractional": [["W", 0.1586, 0.6666, 0.0591], ["Se", 0.8258, 0.3341, 0.9969], ["Se", 0.8255, 0.334, 0.12], ["W", 0.3259, 0.0007, 0.059], ["Se", 0.9913, 0.6654, 0.9979], ["Se", 0.9918, 0.6666, 0.1209], ["W", 0.1605, 0.168, 0.0588], ["Se", 0.8259, 0.8329, 0.9969], ["Se", 0.8251, 0.8336, 0.1205], ["W", 0.3259, 0.5003, 0.0587], ["Se", 0.9927, 0.1669, 0.997], ["Se", 0.9924, 0.1664, 0.1194], ["W", 0.492, 0.8337, 0.0587], ["Se", 0.1592, 0.5008, 0.997], ["Se", 0.1585, 0.4997, 0.1206], ["W", 0.4923, 0.3345, 0.0588], ["Se", 0.1593, 0.0006, 0.9977], ["Se", 0.159, 0.0004, 0.1206], ["W", 0.6584, 0.6667, 0.0587], ["Se", 0.326, 0.3341, 0.9968], ["Se", 0.3261, 0.3344, 0.1208], ["W", 0.8247, 0.9994, 0.0585], ["Se", 0.4922, 0.6672, 0.9968], ["Se", 0.4921, 0.6673, 0.1205], ["W", 0.6591, 0.1674, 0.0587], ["Se", 0.3247, 0.8335, 0.9972], ["Se", 0.3257, 0.8338, 0.1207], ["W", 0.8246, 0.5001, 0.059], ["Se", 0.4923, 0.1675, 0.9973], ["Se", 0.4927, 0.1677, 0.1206], ["W", 0.9919, 0.833, 0.0589], ["Se", 0.6588, 0.5003, 0.9967], ["Se", 0.6584, 0.5007, 0.1209], ["W", 0.9925, 0.3342, 0.0585], ["Se", 0.6587, 0.0004, 0.9968], ["Se", 0.6591, 0.0007, 0.1203], ["Ta", 0.2889, 0.1391, 0.3562], ["O", 0.6551, 0.3142, 0.7435], ["O", 0.8703, 0.0708, 0.5495], ["Ta", 0.1398, 0.7627, 0.6033], ["O", 0.5819, 0.8409, 0.2838], ["O", 0.0515, 0.4435, 0.269], ["O", 0.0846, 0.0775, 0.7402], ["O", 0.0873, 0.3566, 0.3649], ["Ta", 0.0959, 0.341, 0.8065], ["Ta", 0.5413, 0.0122, 0.6046], ["O", 0.74, 0.3059, 0.5097], ["Ta", 0.1019, 0.4925, 0.6833], ["O", 0.6614, 0.8874, 0.3724], ["O", 0.6779, 0.5154, 0.811], ["O", 0.0634, 0.8435, 0.5644], ["Ta", 0.1435, 0.6206, 0.8071], ["O", 0.8935, 0.848, 0.8008], ["Ta", 0.388, 0.569, 0.4683], ["O", 0.7129, 0.4612, 0.4131], ["O", 0.7243, 0.4035, 0.636], ["O", 0.5042, 0.9731, 0.5327], ["Mg", 0.0099, 0.165, 0.337], ["Ta", 0.6599, 0.3275, 0.5727], ["Ta", 0.8619, 0.5868, 0.6559], ["O", 0.6064, 0.7353, 0.6855], ["O", 0.1585, 0.6261, 0.7408], ["O", 0.3258, 0.9049, 0.6035], ["Ta", 0.6199, 0.1344, 0.732], ["O", 0.3269, 0.5777, 0.3085], ["Ta", 0.6542, 0.0207, 0.3216], ["Mg", 0.3325, 0.3803, 0.5771], ["Ta", 0.2417, 0.0907, 0.7093], ["Mg", 0.0727, 0.8644, 0.4865], ["O", 0.9039, 0.0437, 0.6502], ["O", 0.7354, 0.7924, 0.4444], ["O", 0.7418, 0.7822, 0.55], ["O", 0.1489, 0.5901, 0.6221], ["O", 0.1818, 0.0067, 0.8237], ["Ta", 0.8173, 0.1952, 0.5119], ["O", 0.9654, 0.4931, 0.3789], ["O", 0.1733, 0.2405, 0.8355], ["Mg", 0.9485, 0.144, 0.7188], ["O", 0.1854, 0.1799, 0.3176], ["O", 0.9822, 0.6474, 0.8081], ["O", 0.268, 0.8052, 0.8257], ["O", 0.4275, 0.8253, 0.3584], ["O", 0.9219, 0.2571, 0.4521], ["O", 0.9864, 0.5138, 0.4723], ["O", 0.3155, 0.2306, 0.5372], ["O", 0.4366, 0.544, 0.5324], ["O", 0.4649, 0.6034, 0.4012], ["Mg", 0.044, 0.5186, 0.5447], ["Ta", 0.9796, 0.1935, 0.6059], ["Mg", 0.7476, 0.8544, 0.6371], ["Ta", 0.5316, 0.3598, 0.7728], ["O", 0.4296, 0.7486, 0.4765], ["O", 0.2731, 0.9691, 0.3458], ["O", 0.4395, 0.2189, 0.8149], ["O", 0.7142, 0.1677, 0.585], ["O", 0.2912, 0.98, 0.7426], ["O", 0.6472, 0.6673, 0.3381], ["Mg", 0.5517, 0.4828, 0.3906], ["O", 0.1967, 0.7109, 0.5328], ["O", 0.8857, 0.2386, 0.2195], ["O", 0.9874, 0.3141, 0.6549], ["O", 0.0956, 0.3491, 0.7375], ["O", 0.39, 0.0249, 0.8852], ["Ta", 0.3594, 0.2227, 0.4718], ["Ta", 0.3418, 0.8672, 0.5019], ["Ta", 0.4666, 0.5654, 0.6894], ["O", 0.1122, 0.7716, 0.4261], ["O", 0.8332, 0.1229, 0.3067], ["O", 0.8881, 0.7153, 0.3797], ["Ta", 0.2476, 0.8038, 0.3792], ["Mg", 0.5653, 0.9344, 0.4255], ["Ta", 0.3429, 0.9946, 0.8156], ["O", 0.5284, 0.0652, 0.6726], ["O", 0.6058, 0.9004, 0.614], ["O", 0.2158, 0.6108, 0.3974], ["O", 0.9421, 0.5863, 0.5867], ["O", 0.0004, 0.429, 0.8275], ["O", 0.2448, 0.5278, 0.816], ["Mg", 0.6144, 0.2603, 0.4017], ["O", 0.4208, 0.401, 0.4509], ["O", 0.9742, 0.0005, 0.885], ["O", 0.4861, 0.4943, 0.7504], ["O", 0.3011, 0.5551, 0.6877], ["O", 0.4676, 0.2837, 0.3616], ["O", 0.0471, 0.7507, 0.6618], ["O", 0.5642, 0.0729, 0.2744], ["O", 0.9813, 0.9691, 0.4855], ["O", 0.9724, 0.3213, 0.5518], ["O", 0.0946, 0.8147, 0.9058], ["Mg", 0.8575, 0.684, 0.5538], ["O", 0.5207, 0.0351, 0.7872], ["O", 0.4684, 0.4844, 0.6289], ["O", 0.894, 0.6828, 0.483], ["O", 0.2, 0.4576, 0.4733], ["O", 0.159, 0.7018, 0.3196], ["O", 0.5037, 0.2034, 0.4612], ["Ta", 0.0414, 0.0504, 0.8182], ["Ta", 0.4984, 0.7128, 0.3348], ["O", 0.8134, 0.6361, 0.721], ["O", 0.2702, 0.987, 0.5055], ["Ta", 0.0544, 0.4321, 0.4275], ["O", 0.2196, 0.0603, 0.6438], ["O", 0.7763, 0.677, 0.6251], ["Ta", 0.8958, 0.5916, 0.4259], ["O", 0.223, 0.1249, 0.4211], ["O", 0.6548, 0.4765, 0.5487], ["Mg", 0.2861, 0.0679, 0.5767], ["O", 0.9446, 0.1443, 0.7981], ["O", 0.942, 0.4972, 0.6937], ["O", 0.7715, 0.1296, 0.7258], ["O", 0.3977, 0.2579, 0.7185], ["O", 0.4919, 0.1805, 0.5846], ["O", 0.3797, 0.9155, 0.4338], ["O", 0.1569, 0.2558, 0.6025], ["O", 0.9318, 0.9788, 0.3609], ["Ta", 0.1449, 0.5291, 0.3256], ["Ta", 0.8086, 0.9145, 0.5005], ["Ta", 0.8404, 0.6674, 0.7879], ["O", 0.6318, 0.1063, 0.3782], ["Ta", 0.7951, 0.814, 0.3778], ["O", 0.7177, 0.017, 0.4768], ["Mg", 0.5983, 0.5993, 0.5763], ["H", 0.8565, 0.1816, 0.2497], ["H", 0.9886, 0.3698, 0.2457], ["H", 0.5144, 0.0191, 0.2464], ["H", 0.9263, 0.202, 0.1975], ["H", 0.4242, 0.1136, 0.8992], ["H", 0.88, 0.955, 0.8936], ["H", 0.0542, 0.869, 0.8974], ["H", 0.1905, 0.8771, 0.9033]]}, "structure_after_r2scan": {"lattice_angstrom": [[11.424, 0.0, 0.0], [-5.712, 9.894, 0.0], [0.0, 0.0, 26.925]], "sites_fractional": [["W", 0.1411, 0.6663, 0.0596], ["Se", 0.8079, 0.3336, 0.9971], ["Se", 0.8078, 0.3336, 0.1212], ["W", 0.3077, 0.9995, 0.0595], ["Se", 0.9734, 0.6646, 0.9977], ["Se", 0.9746, 0.6668, 0.1216], ["W", 0.1428, 0.1667, 0.0591], ["Se", 0.8082, 0.8328, 0.9972], ["Se", 0.8083, 0.8331, 0.121], ["W", 0.3079, 0.4998, 0.0593], ["Se", 0.9754, 0.1673, 0.9972], ["Se", 0.9753, 0.1663, 0.1201], ["W", 0.4753, 0.8336, 0.0595], ["Se", 0.1415, 0.5004, 0.9972], ["Se", 0.1414, 0.4997, 0.1215], ["W", 0.475, 0.3344, 0.0597], ["Se", 0.1422, 0.0003, 0.9972], ["Se", 0.1415, 0.9996, 0.1214], ["W", 0.6411, 0.6662, 0.0593], ["Se", 0.3087, 0.3335, 0.9971], ["Se", 0.308, 0.3334, 0.1215], ["W", 0.8073, 0.9995, 0.059], ["Se", 0.4747, 0.6668, 0.9973], ["Se", 0.4748, 0.6664, 0.1214], ["W", 0.6422, 0.1664, 0.0594], ["Se", 0.3084, 0.8329, 0.9978], ["Se", 0.3083, 0.8332, 0.1216], ["W", 0.8074, 0.4995, 0.0597], ["Se", 0.4751, 0.1675, 0.9981], ["Se", 0.4751, 0.1665, 0.1214], ["W", 0.9754, 0.8332, 0.0591], ["Se", 0.6414, 0.4997, 0.9973], ["Se", 0.6414, 0.5007, 0.1217], ["W", 0.9748, 0.3343, 0.0591], ["Se", 0.6411, 0.9998, 0.9971], ["Se", 0.6419, 0.0001, 0.1217], ["Ta", 0.2853, 0.1411, 0.3563], ["O", 0.6429, 0.3148, 0.7377], ["O", 0.8691, 0.0665, 0.5496], ["Ta", 0.1456, 0.7595, 0.6007], ["O", 0.5821, 0.8357, 0.2858], ["O", 0.0437, 0.4475, 0.2678], ["O", 0.0918, 0.0833, 0.7398], ["O", 0.0848, 0.3588, 0.3641], ["Ta", 0.0954, 0.3395, 0.8076], ["Ta", 0.5532, 0.0176, 0.6021], ["O", 0.7457, 0.3038, 0.5095], ["Ta", 0.1135, 0.4898, 0.6825], ["O", 0.6542, 0.8816, 0.3746], ["O", 0.7031, 0.5162, 0.815], ["O", 0.0658, 0.8396, 0.564], ["Ta", 0.165, 0.6281, 0.8038], ["O", 0.901, 0.848, 0.7996], ["Ta", 0.3943, 0.5723, 0.4727], ["O", 0.713, 0.4596, 0.4122], ["O", 0.7417, 0.4036, 0.6357], ["O", 0.5236, 0.9901, 0.5285], ["Mg", 0.0022, 0.1632, 0.3385], ["Ta", 0.6707, 0.3316, 0.5723], ["Ta", 0.8776, 0.5854, 0.6572], ["O", 0.5824, 0.6827, 0.6587], ["O", 0.1892, 0.6303, 0.7376], ["O", 0.3353, 0.9067, 0.5937], ["Ta", 0.6143, 0.1347, 0.7304], ["O", 0.32, 0.5752, 0.309], ["Ta", 0.6439, 0.0135, 0.3227], ["Mg", 0.3255, 0.3697, 0.5767], ["Ta", 0.2588, 0.1227, 0.7101], ["Mg", 0.0752, 0.8613, 0.4868], ["O", 0.898, 0.0388, 0.6516], ["O", 0.7319, 0.7839, 0.4464], ["O", 0.744, 0.7795, 0.5534], ["O", 0.1651, 0.5945, 0.6233], ["O", 0.1876, 0.0031, 0.8195], ["Ta", 0.8261, 0.1954, 0.5101], ["O", 0.969, 0.4971, 0.3779], ["O", 0.1739, 0.2377, 0.8366], ["Mg", 0.945, 0.1437, 0.7202], ["O", 0.1778, 0.1783, 0.3186], ["O", 0.0092, 0.664, 0.8036], ["O", 0.2877, 0.8161, 0.8195], ["O", 0.4257, 0.8292, 0.3559], ["O", 0.9358, 0.2605, 0.4522], ["O", 0.9851, 0.5123, 0.4707], ["O", 0.3145, 0.2256, 0.5365], ["O", 0.438, 0.5421, 0.5373], ["O", 0.4592, 0.604, 0.4035], ["Mg", 0.0546, 0.5156, 0.5411], ["Ta", 0.9748, 0.1873, 0.6066], ["Mg", 0.7494, 0.8469, 0.6308], ["Ta", 0.5503, 0.3813, 0.7753], ["O", 0.4425, 0.7539, 0.4807], ["O", 0.2747, 0.9727, 0.3475], ["O", 0.4462, 0.2341, 0.8138], ["O", 0.7274, 0.1732, 0.5865], ["O", 0.3399, 0.0359, 0.7407], ["O", 0.6395, 0.6614, 0.3405], ["Mg", 0.5514, 0.4846, 0.391], ["O", 0.2014, 0.7085, 0.5311], ["O", 0.874, 0.2404, 0.2227], ["O", 0.9903, 0.3143, 0.6544], ["O", 0.0931, 0.3463, 0.739], ["O", 0.4045, 0.04, 0.8833], ["Ta", 0.3618, 0.2229, 0.4714], ["Ta", 0.351, 0.8728, 0.5054], ["Ta", 0.4624, 0.5167, 0.6847], ["O", 0.1081, 0.7722, 0.4246], ["O", 0.824, 0.1161, 0.3083], ["O", 0.8827, 0.7136, 0.3789], ["Ta", 0.2479, 0.8066, 0.3797], ["Mg", 0.5681, 0.9363, 0.4286], ["Ta", 0.3573, 0.0063, 0.815], ["O", 0.5291, 0.055, 0.6703], ["O", 0.6134, 0.903, 0.6111], ["O", 0.2169, 0.6148, 0.3976], ["O", 0.9574, 0.5842, 0.5854], ["O", 0.0112, 0.44, 0.8257], ["O", 0.2533, 0.5238, 0.8157], ["Mg", 0.6116, 0.2589, 0.4], ["O", 0.4256, 0.405, 0.4535], ["O", 0.9841, 0.996, 0.8849], ["O", 0.5372, 0.5346, 0.7513], ["O", 0.2957, 0.5044, 0.6814], ["O", 0.4632, 0.286, 0.3626], ["O", 0.0614, 0.7508, 0.6609], ["O", 0.5561, 0.0697, 0.2767], ["O", 0.981, 0.9635, 0.4866], ["O", 0.9797, 0.3188, 0.5508], ["O", 0.128, 0.8068, 0.9042], ["Mg", 0.8577, 0.6733, 0.5538], ["O", 0.5357, 0.0424, 0.7893], ["O", 0.4683, 0.4294, 0.6266], ["O", 0.8937, 0.6801, 0.4826], ["O", 0.2047, 0.4694, 0.4767], ["O", 0.1586, 0.7051, 0.3197], ["O", 0.5061, 0.2036, 0.4608], ["Ta", 0.0457, 0.0496, 0.819], ["Ta", 0.4913, 0.7079, 0.3364], ["O", 0.8235, 0.6323, 0.721], ["O", 0.2738, 0.9881, 0.5042], ["Ta", 0.0631, 0.439, 0.427], ["O", 0.2426, 0.0785, 0.6457], ["O", 0.7954, 0.6748, 0.6258], ["Ta", 0.8955, 0.5923, 0.4245], ["O", 0.2225, 0.1294, 0.4215], ["O", 0.6692, 0.4841, 0.5501], ["Mg", 0.2961, 0.0713, 0.5771], ["O", 0.946, 0.1403, 0.7984], ["O", 0.9571, 0.4994, 0.6974], ["O", 0.7727, 0.143, 0.7256], ["O", 0.3937, 0.307, 0.7189], ["O", 0.5025, 0.1854, 0.5836], ["O", 0.3772, 0.9061, 0.4358], ["O", 0.1505, 0.2422, 0.6026], ["O", 0.926, 0.9793, 0.3649], ["Ta", 0.1373, 0.5302, 0.3241], ["Ta", 0.809, 0.9082, 0.5022], ["Ta", 0.8574, 0.6705, 0.7874], ["O", 0.6264, 0.1008, 0.3803], ["Ta", 0.7893, 0.8123, 0.3794], ["O", 0.7295, 0.017, 0.4749], ["Mg", 0.5974, 0.5913, 0.5852], ["H", 0.845, 0.182, 0.2527], ["H", 0.9775, 0.3692, 0.2456], ["H", 0.4906, 0.0248, 0.2509], ["H", 0.912, 0.2026, 0.1999], ["H", 0.4394, 0.1219, 0.9024], ["H", 0.9015, 0.9337, 0.9018], ["H", 0.0865, 0.8513, 0.8873], ["H", 0.2218, 0.8779, 0.9062]]}, "definitions": "The barrier for holes is the channel's valence edge less the insulator's, and that for electrons is the insulator's conduction edge less the channel's. By our own rule, the glass's valence edge passes over one filled level for every 20 anions, which in oxides usually puts it 0.2 to 0.7 eV under the highest, and with nitrogen can put it further. Its conduction edge passes over up to as many empty levels that are spread over fewer than ten atoms.", "run_times": ["r²SCAN and HSE06 on the channel in our DFT code, 2 runs (3 to 12 atoms): 24 to 45 s each on 16 vCPUs (AMD EPYC, Intel Xeon).", "melt, quench and vibrations of the glass with PET-MAD, 6 runs (104 atoms): 2,149 to 2,491 s each on 4 vCPUs (AMD EPYC).", "r²SCAN relaxation of the glass in our DFT code, 6 runs (104 atoms): 191 to 600 s each on 16 vCPUs (AMD EPYC, Intel Xeon).", "levels of the glass in our DFT code, once with HSE06 and twice with dielectric-dependent PBE0, 6 runs (104 atoms): 211 to 455 s each on 16 vCPUs (AMD EPYC, Intel Xeon).", "melt and quench of the film with PET-MAD, 16 runs (134 atoms): 938 to 2,247 s each on 4 vCPUs (AMD EPYC, Intel Xeon).", "relaxation of the sheet on the film with PET-MAD and D3, 16 runs (170 atoms): 313 to 1,190 s each on 4 vCPUs (AMD EPYC, Intel Xeon).", "r²SCAN+rVV10 relaxation of the stack in our DFT code, 16 runs (170 atoms): 83 to 154 s each on 16 vCPUs (AMD EPYC)."]}